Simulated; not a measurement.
{"formula": "Ca2Al2O5", "space_group": "Ima2", "property": "point defect", "of": {"defect": "interstitial H"}, "method": {"name": "DD-RSH-CAM supercell at one k-point, with the atoms relaxed from where r²SCAN left them after a search in PBEsol, and corrected for its size, with r²SCAN's changes of energy in a larger supercell of 216 atoms", "program": "VASP 6.6.1, with our DFT code for the band gap and the permittivities, and pydefect 0.10.1 for the correction", "known_error": "Hydrogen's levels were 0.13 eV from measured ones on average in eight semiconductors, though in wide gaps it came out deep where a shallow state is also seen; those tests had no larger supercell and no relaxation in the hybrid."}, "notes": ["Charges from +1 to −1 were calculated, in a supercell of 90 atoms whose images lie 11.0 Å apart. There, at one mean-value k-point, away from Γ, VASP relaxed 25 defect structures with PBEsol, and then, with r²SCAN, the best at each charge that the defect held. A relaxation stops, often at its first step in the second functional, once it is predicted to gain under 4 meV more in the first or 8 meV in the second, and that gain is counted. One that runs out of steps may have up to 50 meV left. The size correction (after Kumagai and Oba) uses a static permittivity of 9.8 to 14.3 by axis.", "Only its likeliest places were calculated, so a lower one may have been missed. Only the nearest neighbours are listed, so longer bonds may be left out.", "In our tests on nine oxides of Zn, Cd or main-group metals, DD-RSH-CAM's gap was always wider than the measured one, by 0.7 eV on average. So this gap may be too wide, and levels may lie nearer one edge or both than is given.", "The remaining notes are on the crystal's structure and ground state.", "The measured crystal that matches it was made under high pressure, and may be only metastable at normal pressure.", "The gap in r²SCAN is typically 20 to 30% too narrow, by our tests."], "values": {"host_band_gap_eV": 7.14, "stable_charges": [1, -1], "transition_levels": [{"charges": "+1/-1", "above_valence_band_eV": 4.36, "below_conduction_band_eV": 2.78}]}, "structure": {"cell": {"a": 14.374, "b": 5.404, "c": 5.228}, "sites": [["Ca", "8c", 0.1074, 0.0245, 0], ["Al", "4a", 0, 0, 0.4936], ["Al", "4b", 0.25, 0.5744, 0.0427], ["O", "4b", 0.25, 0.6365, 0.3791], ["O", "8c", 0.0104, 0.7477, 0.2447], ["O", "8c", 0.1412, 0.0562, 0.4792]], "relaxed_in": "r²SCAN", "starting_structure": "a measured one from the Crystallography Open Database"}, "ground_state": {"method": "r²SCAN", "program": "our DFT code", "energy_above_hull_meV_per_atom": 0, "magnetic_order": "none"}, "notes_on_the_results": {"notes": ["VASP then relaxed the perfect cell and three of the defect's structures in DD-RSH-CAM, on the same lattice. The perfect cell's atoms moved by up to 0.01 Å, which gained 0.05 eV, and the defect's structures were given the same moves beforehand. The valence-band top is the perfect cell's highest level, moved by r²SCAN's step from its k-point to the true top. The gap of 7.14 eV is DD-RSH-CAM's by our DFT code on r²SCAN's structure, plus the 0.07 eV by which relaxing widened it at the cell's k-point. DD-RSH-CAM's share of exact exchange falls from 100% at short range to 31% at long range, which is the inverse of the crystal's electronic permittivity, and is half way between at 0.3 Å.", "With r²SCAN, VASP also relaxed the states that are stable or nearly so in a larger supercell, of 216 atoms whose images lie 14.4 Å apart, and corrected them likewise. That changed their energies by 0.00 eV at +1, 0.00 eV at 0 and +0.02 eV at −1. DD-RSH-CAM wasn't run in that cell, and its energies at those charges are given the same changes.", "As the Fermi level rises through the gap, the defect's charge goes from +1 to −1. (+1/−1) lies 4.36 eV above the valence-band top and 2.78 eV below the conduction-band bottom. It takes more than one electron at once (negative U), and there the charge 0 lies 1.53 eV higher.", "Counting from the valence-band top, the study from r²SCAN's energies, in HSE06's gap of 5.3 eV, has (+1/−1) at 2.85 eV. That puts (+1/−1) 2.45 eV below HSE06's conduction-band bottom.", "At a charge of +1, it has 1 O at 0.96 Å. At a charge of −1, it has 1 Al at 1.85 Å and 2 Ca at 2.34 Å.", "The defect's own relaxation in DD-RSH-CAM gained 0.06 eV at +1, 0.03 eV at 0 and 0.02 eV at −1.", "From H₂ gas at 1000 K and 1 bar, whatever else that would form, H⁺ costs −2.70 eV with the Fermi level at the valence-band top."]}, "run_times": {"this_property": ["Our DFT code, r²SCAN DFPT permittivity and Born charges with their ground state (18 atoms, 72 k-points, further k-points of its own for the field's response): 16 s on 16 vCPUs (AMD EPYC).", "Our DFT code, RPA@r²SCAN dielectric matrix at one q-point with its ground state (18 atoms, 4 k-points, 847 empty bands, 150 eV screening cutoff): 21 s on 16 vCPUs (AMD EPYC).", "Our DFT code, DD-RSH-CAM single point (18 atoms, 32 k-points): 46 s on 16 vCPUs (AMD EPYC).", "Our DFT code, DD-RSH-CAM's screened stand-in single point with band energies (18 atoms, 32 k-points, bands at 2 k-points): 90 s on 16 vCPUs (AMD EPYC).", "Our DFT code, r²SCAN single point (18 atoms, 72 k-points): 12 s on 4 vCPUs (AMD EPYC).", "Our DFT code, HSE06 single point with band energies (18 atoms, 32 k-points, bands at 2 k-points): 44 s on 16 vCPUs (AMD EPYC).", "Our DFT code, r²SCAN single point with band energies (18 atoms, 128 k-points, bands at 4 k-points): 16 s on 4 vCPUs (AMD EPYC).", "Our DFT code, r²SCAN DFPT Γ-point phonons, permittivity and Born charges with their ground state (18 atoms, 72 k-points, further k-points of its own for the field's response): 36 s on 16 vCPUs (AMD EPYC).", "pydefect, finite-size charge corrections, 29 runs: 2 to 3 s each on 4 vCPUs (AMD EPYC), summing to 69 s.", "Its runs, timed or not, include those on the perfect crystal, and the semilocal search for the defect's structures."]}}